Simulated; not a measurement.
{"formula": "Hf3N4", "space_group": "C2/m", "property": "infrared spectrum", "method": {"name": "r²SCAN, from the harmonic vibrations at Γ and the Born charges", "program": "dft", "known_error": "In our tests of r²SCAN on 200 measured infrared and Raman lines of 41 crystals, half of the frequencies were within 1.6% and nine in ten within 7%, soft ones worst, but no intensity was compared with a measurement."}, "notes": ["By symmetry, the optical modes are 6Ag + 3Bg, seen in Raman spectra alone; and 3Au + 6Bu, seen in infrared spectra alone.", "Only a few kinds of bond are examined in naming a mode's motion, so it may also stretch others.", "The lines are at their harmonic, transverse frequencies. Stability away from Γ wasn't calculated. Intensities are areas, averaged over directions and for a mole of the formula as it's written. A relative one has the largest as 100, and is null where symmetry forbids the line. Brackets give the direction of the field that is absorbed. Only the main shares of the kinetic energy are given.", "The values leave out spin–orbit coupling.", "The remaining notes are on the crystal's structure and ground state.", "The gap in r²SCAN is typically 20 to 30% too narrow, by our tests."], "values": {"infrared_active_lines": 9, "strongest_line_cm-1": 257, "its_intensity_km_per_mol": 5868, "total_intensity_km_per_mol": 15389, "highest_polar_longitudinal_frequency_cm-1": 762, "lines": [{"frequency_cm-1": 84, "symmetry": "Au (∥ b)", "relative_intensity": 1, "raman_active": false, "kinetic_energy": "Hf 99%"}, {"frequency_cm-1": 120, "symmetry": "Bg", "relative_intensity": null, "raman_active": true, "kinetic_energy": "Hf 100%"}, {"frequency_cm-1": 126, "symmetry": "Ag", "relative_intensity": null, "raman_active": true, "kinetic_energy": "Hf 98%"}, {"frequency_cm-1": 145, "symmetry": "Bu (⊥ b)", "relative_intensity": 3, "raman_active": false, "kinetic_energy": "Hf 97%"}, {"frequency_cm-1": 219, "symmetry": "Bu (⊥ b)", "relative_intensity": 14, "raman_active": false, "kinetic_energy": "Hf 89%"}, {"frequency_cm-1": 243, "symmetry": "Ag", "relative_intensity": null, "raman_active": true, "kinetic_energy": "Hf 99%"}, {"frequency_cm-1": 257, "symmetry": "Au (∥ b)", "relative_intensity": 100, "raman_active": false, "kinetic_energy": "N 90%", "motion": "stretches Hf–N"}, {"frequency_cm-1": 331, "symmetry": "Bu (⊥ b)", "relative_intensity": 48, "raman_active": false, "kinetic_energy": "N 85%"}, {"frequency_cm-1": 356, "symmetry": "Bu (⊥ b)", "relative_intensity": 69, "raman_active": false, "kinetic_energy": "N 85%", "motion": "stretches Hf–N"}, {"frequency_cm-1": 435, "symmetry": "Ag", "relative_intensity": null, "raman_active": true, "kinetic_energy": "N 99%"}, {"frequency_cm-1": 476, "symmetry": "Bg", "relative_intensity": null, "raman_active": true, "kinetic_energy": "N 100%", "motion": "stretches Hf–N"}, {"frequency_cm-1": 491, "symmetry": "Ag", "relative_intensity": null, "raman_active": true, "kinetic_energy": "N 99%"}, {"frequency_cm-1": 495, "symmetry": "Au (∥ b)", "relative_intensity": 2, "raman_active": false, "kinetic_energy": "N 99%", "motion": "stretches Hf–N"}, {"frequency_cm-1": 525, "symmetry": "Bu (⊥ b)", "relative_intensity": 16, "raman_active": false, "kinetic_energy": "N 97%", "motion": "stretches Hf–N"}, {"frequency_cm-1": 538, "symmetry": "Bg", "relative_intensity": null, "raman_active": true, "kinetic_energy": "N 100%"}, {"frequency_cm-1": 600, "symmetry": "Ag", "relative_intensity": null, "raman_active": true, "kinetic_energy": "N 100%", "motion": "stretches Hf–N"}, {"frequency_cm-1": 671, "symmetry": "Bu (⊥ b)", "relative_intensity": 10, "raman_active": false, "kinetic_energy": "N 99%", "motion": "stretches Hf–N"}, {"frequency_cm-1": 769, "symmetry": "Ag", "relative_intensity": null, "raman_active": true, "kinetic_energy": "N 100%", "motion": "stretches Hf–N"}]}, "structure": {"cell": {"a": 10.579, "b": 3.201, "c": 5.631, "beta": 105.48}, "sites": [["Hf", "2a", 0, 0, 0], ["Hf", "4i", 0.2272, 0, 0.7262], ["N", "4i", 0.1547, 0, 0.3401], ["N", "4i", 0.3799, 0, 0.1098]], "relaxed_in": "r²SCAN", "starting_structure": "a calculated one from the Open Quantum Materials Database"}, "ground_state": {"method": "r²SCAN", "program": "dft", "energy_above_hull_meV_per_atom": 0, "magnetic_order": "none"}, "notes_on_the_results": {"notes": ["The Born charges, as means over directions and each element's atoms, are 5.31 for Hf and −3.98 for N. A line's dipole needn't follow from the mean Born charges, since their principal values run from 3.40 to 7.56 for Hf and from −5.00 to −2.74 for N."]}, "run_times": {"this_property": ["r²SCAN DFPT Γ-point phonons, permittivity and Born charges with their ground state (7 atoms, 240 k-points, further k-points of its own for the field's response): 59 s on 16 vCPUs (AMD EPYC)."]}}